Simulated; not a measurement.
{"formula": "Zn2Mo3O8", "space_group": "P6_3mc", "property": "the gap and the moments in a hybrid functional", "method": {"name": "a hybrid functional, starting from the crystal as relaxed in r²SCAN+U (U = 2.7 eV on Mo)", "program": "dft", "settings": {"hybrid": "r2SCAN0"}, "run_in": "r²SCAN0", "as_run": ["The DFT code calculated the crystal as relaxed in r²SCAN+U, with no atom moved, in r²SCAN0, which has 25% exact exchange at every range, with the rest of exchange and correlation from r²SCAN."], "in_general": "Bands and any moments are made self-consistent in the hybrid from the ground state's magnetic order, with atoms held and without spin–orbit coupling. The less a crystal screens, the more exact exchange it needs. In our tests against 125 nonmagnetic solids' measured gaps, HSE06 was mostly nearer where PBE0 gave under 5 eV, which averaged 0.5 too wide. PBE0 was nearer above. Beyond 6.5 eV both fell short. The DFT code gives the levels and the moments, and our own scripts find the band edges among them."}, "values": {"band_gap_by_r²SCAN0_in_eV": 3.87}, "structure": {"cell": {"a": 5.773, "c": 9.91}, "sites": [["Zn", "2b", "1/3", "2/3", 0], ["Zn", "2b", "1/3", "2/3", 0.4318], ["Mo", "6c", 0.1454, 0.8546, 0.6982], ["O", "2a", 0, 0, 0.0554], ["O", "2b", "1/3", "2/3", 0.8039], ["O", "6c", 0.1669, 0.8331, 0.3146], ["O", "6c", 0.4882, 0.5118, 0.5831]], "relaxed_in": "r²SCAN+U (U = 2.7 eV on Mo)", "starting_structure": "a measured one from the Crystallography Open Database"}, "notes_on_the_results": {"notes": ["The DFT code calculated the crystal as relaxed in r²SCAN+U, with no atom moved, in r²SCAN0, which has 25% exact exchange at every range, with the rest of exchange and correlation from r²SCAN.", "Band gap (r²SCAN0): 3.87 eV, direct, at M. r²SCAN+U's own gap is 2.40 eV, and direct."]}, "run_times": {"this_calculation": ["r²SCAN0 single point with band energies (26 atoms, 48 k-points, bands at 5 k-points): 2.9 min on 16 vCPUs (Intel Xeon)."]}}